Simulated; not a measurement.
{"formula": "CaNiP2O7", "space_group": "P-1", "property": "electric field gradients and quadrupole couplings", "method": {"name": "r²SCAN+U (U = 2.4 eV on Ni)", "program": "our DFT code", "known_error": "In our tests on 74 crystals, none a known magnet or with a U, 83 quadrupole couplings lay typically 10% from the measured ones, but small ones can be far off, and in four salts with nearly degenerate d orbitals Fe's Mössbauer splittings were mostly 1.6 to 3 times too large."}, "notes": ["The gradients are for atoms at rest. Vzz is the tensor's principal value of largest size. A coupling is the size of eQVzz/h, for the isotope's tabulated quadrupole moment Q (Stone, IAEA, INDC(NDS)-0833, 2021). A site's number counts its element's sites in the structure's order.", "The gradient at Ni is less sure than the known error says. In our repeats of gradients over 0.3 × 10²¹ V/m² that passed our other checks, our DFT code's and VASP's sizes differed by over a quarter at 17 of 48 sites of Ni and 12 of 44 of Ir, against 4% of all others.", "The gradients are those of the magnetic state, whose order, uneven filling of the orbitals or slight distortion can give a site a gradient or an asymmetry that the structure's symmetry forbids. Where it makes a site's atoms differ, the largest is given. An NQR line leaves out the hyperfine field of that order, which would split it.", "The remaining notes are on the crystal's structure and ground state.", "In our tests on oxides of divalent Mn or Ni, the gap in r²SCAN with a U was mostly too narrow, by up to 1.8 eV.", "r²SCAN+U can choose the wrong magnetic order, or give one to a crystal that really has none."], "caution": "Some of these results are doubtful; see the notes after them.", "values": {"sites": {"Ca": {"Vzz_1e21_V_per_m2": 3.68, "asymmetry": 0.23, "isotope": "43Ca", "quadrupole_coupling_size_MHz": 3.63, "highest_NQR_line_MHz": 0.774}, "Ni": {"Vzz_1e21_V_per_m2": 0.79, "asymmetry": 0.95, "isotope": "61Ni", "quadrupole_coupling_size_MHz": 3.1, "highest_NQR_line_MHz": 1.77}, "P1": {"Vzz_1e21_V_per_m2": 4.5, "asymmetry": 0.49}, "P2": {"Vzz_1e21_V_per_m2": 6.58, "asymmetry": 0.27}, "O1": {"Vzz_1e21_V_per_m2": 8.35, "asymmetry": 0.27, "Vzz_axis": "towards a neighbouring P", "isotope": "17O", "quadrupole_coupling_size_MHz": 5.17, "highest_NQR_line_MHz": 1.53}, "O2": {"Vzz_1e21_V_per_m2": 8.32, "asymmetry": 0.37, "Vzz_axis": "towards a neighbouring P", "isotope": "17O", "quadrupole_coupling_size_MHz": 5.15, "highest_NQR_line_MHz": 1.51}, "O3": {"Vzz_1e21_V_per_m2": 13.1, "asymmetry": 0.38, "Vzz_axis": "at 21° to its shortest bond (to P)", "isotope": "17O", "quadrupole_coupling_size_MHz": 8.11, "highest_NQR_line_MHz": 2.37}, "O4": {"Vzz_1e21_V_per_m2": 9.23, "asymmetry": 0.39, "Vzz_axis": "towards a neighbouring P", "isotope": "17O", "quadrupole_coupling_size_MHz": 5.71, "highest_NQR_line_MHz": 1.67}, "O5": {"Vzz_1e21_V_per_m2": 7.8, "asymmetry": 0.62, "Vzz_axis": "towards a neighbouring P", "isotope": "17O", "quadrupole_coupling_size_MHz": 4.83, "highest_NQR_line_MHz": 1.36}, "O6": {"Vzz_1e21_V_per_m2": 9.03, "asymmetry": 0.46, "Vzz_axis": "towards a neighbouring P", "isotope": "17O", "quadrupole_coupling_size_MHz": 5.59, "highest_NQR_line_MHz": 1.62}, "O7": {"Vzz_1e21_V_per_m2": 8.86, "asymmetry": 0.76, "Vzz_axis": "towards a neighbouring P", "isotope": "17O", "quadrupole_coupling_size_MHz": 5.49, "highest_NQR_line_MHz": 1.51}}}, "structure": {"cell": {"a": 6.399, "b": 6.511, "c": 6.576, "alpha": 66.28, "beta": 87.59, "gamma": 82.68}, "sites": [["Ca", "2i", 0.1356, 0.234, 0.3148], ["Ni", "2i", 0.3533, 0.4004, 0.7215], ["P", "2i", 0.1412, 0.7315, 0.2483], ["P", "2i", 0.3738, 0.8605, 0.8285], ["O", "2i", 0.0303, 0.3925, 0.7902], ["O", "2i", 0.0643, 0.8832, 0.3635], ["O", "2i", 0.2227, 0.8952, 0.0176], ["O", "2i", 0.2715, 0.7057, 0.7534], ["O", "2i", 0.3277, 0.5511, 0.3658], ["O", "2i", 0.3778, 0.1012, 0.6561], ["O", "2i", 0.4113, 0.2462, 0.0608]], "relaxed_in": "r²SCAN+U (U = 2.4 eV on Ni)", "starting_structure": "a measured one from the Crystallography Open Database"}, "ground_state": {"method": "r²SCAN+U", "program": "our DFT code", "energy_above_hull_meV_per_atom": 5, "magnetic_order": "antiferromagnetic"}, "notes_on_the_results": {"notes": ["By Löwdin's projections, O3's p orbital along the axis of Vzz holds 1.49 electrons, and the two across it 1.81 each on average; O4's p orbital along the axis of Vzz holds 1.57 electrons, and the two across it 1.79 each on average; O6's p orbital along the axis of Vzz holds 1.57 electrons, and the two across it 1.78 each on average. These counts move charge from anions to cations, so they compare only between sites with like neighbours, and to about 0.03 electron. They can explain a change of tens of percent in a gradient, but no smaller one.", "Where the asymmetry is near 1, Vzz's sign and axis say little."]}, "run_times": {"this_property": ["Our DFT code, r²SCAN+U single point with electric field gradients (44 atoms, 90 k-points, spin-polarised): 55 s on 16 vCPUs (AMD EPYC).", "Our DFT code, r²SCAN+U single point (44 atoms, 90 k-points, spin-polarised): 46 s on 16 vCPUs (AMD EPYC).", "Together these used 27 vCPU-minutes."]}}